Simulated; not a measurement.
{"formula": "Fe8N", "space_group": "I4/mmm", "property": "surface energy and work function", "of": {"face": "(0 0 1)", "termination": "half a plane of Fe, with Fe at 0.30 Å beneath it as cut"}, "method": {"name": "r²SCAN on a slab", "program": "dft", "known_error": "In our r²SCAN tests on four faces of Fe and Ni, work functions were 0.25 to 1.0 eV too low, and Fe's mean surface energy matched measurement; other magnets' are untested."}, "notes": ["The slab was started in the crystal's magnetic order, and no other was tried at the face.", "The surface stress is rough: in our test on one face of a metal, it went from 0.8 to 1.9 N/m with the mesh and the thickness.", "The moments are sizes, for each element's outermost atoms, however deep those lie. Each is within a sphere whose radius is about 0.4 of its atom's shortest bond, so a change in that bond at the face changes the value by that alone.", "The cut leaves half of one plane on each side, and a face that ends in a whole plane can have very different values.", "The cut breaks 61.1 Fe–Fe (2.54 to 2.88 Å) and 6.1 Fe–N (1.84 Å) bonds per nm², for the two new faces together.", "The slab is bare and stoichiometric. A learned potential (PET-OMat) chose its cut and starting positions, from which r²SCAN relaxed it. A reconstruction may have been missed, and no other thickness was tried.", "The remaining notes are on the crystal's structure and ground state.", "r²SCAN can give a metal moments that are too large, or that the real one lacks, and can choose the wrong order."], "structure": {"cell": {"a": 5.72, "c": 6.173}, "sites": [["Fe", "4d", 0, 0.5, 0.25], ["Fe", "4e", 0, 0, 0.2985], ["Fe", "8h", 0.2409, 0.2409, 0], ["N", "2a", 0, 0, 0]], "relaxed_in": "r²SCAN", "starting_structure": "a calculated one from the Materials Project", "slab": {"atoms": 72, "thickness_A": 12.3, "surface_cell": {"a": 8.09, "b": 8.09, "gamma": 90.0}}}, "values": {"surface_energy_J_per_m2": 2.43, "work_function_eV": 3.66, "tensile_surface_stress_averaged_over_directions_N_per_m": 1.8, "outer_atoms_move_out_from_slab_middle_A": {"Fe": -0.27}, "moment_within_spheres_of_topmost_atoms_μB": {"Fe": 3.16}, "their_moment_within_spheres_in_the_crystal_μB": {"Fe": 3.02}}, "ground_state": {"method": "r²SCAN", "program": "dft", "energy_above_hull_meV_per_atom": 0, "magnetic_order": "ferromagnetic"}, "notes_on_the_results": {"notes": ["Another cut of this face gives 2.4 J/m², as the mean of its two sides.", "Another cut of this face gives 2.38 J/m², as the mean of its two sides."]}, "run_times": {"this_property": ["The learned potential PET-OMat, first guess at the structure, which DFT may not use (9 atoms): 12 s on 4 vCPUs (AMD EPYC).", "The learned potential PET-OMat, screening and relaxations of candidate slabs, 3 runs (at most 96 atoms): from 38 s (1 face) to 3.0 min (12 faces) on 16 vCPUs, summing to 4.4 min.", "r²SCAN relaxation in a fixed cell, 6 runs (spin-polarised, cell with vacuum): from 62 s (36 atoms, 49 k-points, 5 steps) to 3.8 min (72 atoms, 25 k-points, 6 steps) on 16 vCPUs (AMD EPYC), summing to 14 min.", "r²SCAN single point, 11 runs (spin-polarised): from 42 s (9 atoms, 2,100 k-points) to 5.6 min (72 atoms, 49 k-points, cell with vacuum) on 16 vCPUs (AMD EPYC), summing to 25 min.", "Together these used 12 vCPU-hours.", "These runs were for 6 cuts of its faces together."]}}